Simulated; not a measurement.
{"formula": "Rb2TeSe4", "space_group": "C2/m", "property": "orbital make-up of the electronic states", "method": {"name": "r²SCAN+rVV10, with Löwdin's projections of the states", "program": "our DFT code", "known_error": "In our tests on 61 crystals, our DFT code and VASP agreed within 0.05 eV on a centre and 1 point on a share nine times in ten, but another choice of orbitals often changes a share by 10 to 60% of itself, and typically moves a centre by 0.1 eV, or by 0.3 for an early metal's d and 0.7 for a metal's p."}, "notes": ["Our DFT code projects the states on free atoms' orbitals, made orthogonal by Löwdin's method, and our own script averages over energy, so counts and shares are approximate.", "A shell's centre is the mean energy of the middle 80% of its filled states, over all its element's atoms, and its marks are the means around their 10% and 90% points. Its count includes its share of the bonds, so a formally empty shell has one too.", "Energies are from the valence-band top, and states are counted down to −17 eV. A shell may have gaps between its marks, so its centre is a mean and needn't be a level. Weight in a distant band can pull a mark far out, and the centre too.", "The shares of the highest filled and the lowest empty state are means over any states that are degenerate with them. Those within 0.3 eV can differ, since a flatter band nearby can outweigh that state.", "The rest of the states lies in shells that aren't named, such as most elements' outer s, or in no orbital, as between the atoms. Most metals' empty p shells aren't projected on, so their neighbours' counts and shares take in part of that weight.", "These states are calculated without spin–orbit coupling, which would split Rb 4p, Se 4p and Te 5p.", "The remaining notes are on the crystal's structure and ground state.", "Without spin–orbit coupling, a narrow gap in r²SCAN+rVV10 of a compound of Sb, Te, Hg or Tl can be too wide as well as too narrow."], "structure": {"cell": {"a": 10.995, "b": 8.561, "c": 5.283, "beta": 116.24}, "sites": [["Rb", "4i", 0.3235, 0, 0.6662], ["Te", "2a", 0, 0, 0], ["Se", "8j", 0.0849, 0.2373, 0.7381]], "relaxed_in": "r²SCAN+rVV10", "starting_structure": "a calculated one from the Materials Project"}, "values": {"filled_shells": {"Rb 4p": {"electrons_per_atom": 6.0, "centre_eV": -10.89, "lower_mark_eV": -11.1, "upper_mark_eV": -10.7}, "Te 5s": {"electrons_per_atom": 1.9, "centre_eV": -10.72, "lower_mark_eV": -13.1, "upper_mark_eV": -5.0}, "Te 5p": {"electrons_per_atom": 3.8, "centre_eV": -2.77, "lower_mark_eV": -6.4, "upper_mark_eV": -1.1}, "Se 4p": {"electrons_per_atom": 4.5, "centre_eV": -2.52, "lower_mark_eV": -5.7, "upper_mark_eV": -0.5}}, "shares_within_0.3_eV_of_the_valence_band_top_percent": {"Se 4p": 90, "Te 5s": 4, "Te 5p": 2, "the rest": 4}, "shares_within_0.3_eV_of_the_conduction_band_bottom_percent": {"Se 4p": 73, "Te 5p": 11, "the rest": 16}, "shares_of_the_highest_filled_state_percent": {"Se 4p": 99, "the rest": 1}, "shares_of_the_lowest_empty_state_percent": {"Se 4p": 74, "Te 5p": 11, "the rest": 15}}, "ground_state": {"method": "r²SCAN+rVV10", "program": "our DFT code", "energy_above_hull_meV_per_atom": 0, "magnetic_order": "none"}, "notes_on_the_results": {"notes": ["The highest energy at which Rb 4p holds most of the states is −10.71 eV, and the next band begins 0.10 eV above that."]}, "run_times": {"this_property": ["Our DFT code, r²SCAN+rVV10 single point with density of states (7 atoms, 96 k-points, 972-point k-mesh for the density of states): 23 s on 16 vCPUs (AMD EPYC)."]}}